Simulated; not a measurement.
{"formula": "Sc3CrPd12", "space_group": "P4/mmm", "property": "magnetic ground state among collinear orders", "method": {"name": "r²SCAN", "program": "dft", "known_error": "On metals of V to Ni other than oxides and halides in our tests, it told rightly whether a magnet has a net moment or is an antiferromagnet in 82 of 96, made strong magnets' net moments 14% too large on average, and gave moments to 13 of 22 that have no magnetic order. Its competing phases and elements may have used any of our builds. Put on one zero, their energies agreed within 0.13 meV per atom in nine of ten, but about one magnetic run in fifty ended in another state."}, "notes": ["The moments are spins alone, and a site's is that within a sphere whose radius is about 0.4 of its atom's shortest bond.", "A label such as Sc2 counts that element's sites, in the structure's order.", "r²SCAN puts the magnetic metals Cr, Fe and Co too low in energy beside many of their compounds, so one that has been made can seem unstable, most of all where that element is among its competing phases.", "Plain r²SCAN's moments in the antiferromagnetic metals that we tested were about right where the measured ones are large, but 1 to 2 μB too high where those are about 2 μB or less. Plain r²SCAN also gives moments, small or large, to many metals that have no magnetic order."], "caution": "Some of these results are doubtful; see the notes after them.", "structure": {"cell": {"a": 3.954, "c": 15.838}, "sites": [["Sc", "1a", 0, 0, 0], ["Sc", "2g", 0, 0, 0.2515], ["Cr", "1b", 0, 0, 0.5], ["Pd", "1c", 0.5, 0.5, 0], ["Pd", "1d", 0.5, 0.5, 0.5], ["Pd", "2h", 0.5, 0.5, 0.2526], ["Pd", "4i", 0, 0.5, 0.1262], ["Pd", "4i", 0, 0.5, 0.3783]], "relaxed_in": "r²SCAN", "starting_structure": "a calculated one from the Alexandria database"}, "values": {"magnetic_order": "antiferromagnetic", "kind_of_order_is_decided_in_this_method": true, "net_moment_μB_per_formula_unit": 0.0, "site_moments_μB": {"Sc2": [0.03, -0.03], "Cr": [3.47, -3.47]}, "list_of_orders": [{"order": "the ground state's order (spins opposed in all of the Cr–Cr pairs at 3.95 Å and all at 15.82 Å)", "energy_meV_per_magnetic_atom": -64}, {"order": "spins opposed in all of the Cr–Cr pairs at 3.95 Å and none at 15.82 Å", "energy_meV_per_magnetic_atom": -59}, {"order": "spins opposed in half of the Cr–Cr pairs at 3.95 Å and none at 15.82 Å", "energy_meV_per_magnetic_atom": -9.2}, {"order": "spins opposed in half of the Cr–Cr pairs at 3.95 Å and all at 15.82 Å", "energy_meV_per_magnetic_atom": -8.2}, {"order": "parallel spins", "energy_meV_per_magnetic_atom": 0}]}, "ground_state": {"method": "r²SCAN", "program": "dft", "energy_above_hull_meV_per_atom": 7}, "notes_on_the_results": {"notes": ["By their coarse meshes of k-points, the list's energies can be several meV off.", "Spins are opposed in all of the Cr–Cr pairs at 3.95 Å and in none at 5.59 Å. The spins form alternating (111) layers, 2.8 Å apart.", "This is the lowest state found from six collinear starts. The list's distances and energies, per Cr, are from rougher runs with fewer k-points, on the structure relaxed from parallel spins. With the two compared states relaxed and with the full k-points, this state lies 72 meV per Cr below parallel spins. The list leaves out further states, from +1.2 up."]}}